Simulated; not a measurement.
{"formula": "C10H12CdO8", "space_group": "C2/c", "property": "effective masses", "method": {"name": "r²SCAN+rVV10 without spin–orbit coupling or phonons, as the bare bands' conductivity masses, averaged over each edge's carriers at 300 K", "program": "The DFT code and BoltzTraP2 26.3.1"}, "notes": ["A carrier's mass is the harmonic mean over directions.", "The distance to the next band is the least at one k-point, among the states within 0.1 eV of the edge.", "A density-of-states mass gives the effective density of states at 300 K, and can lie under the conductivity mass where a band isn't parabolic.", "Values are capped at 50 mₑ. A heavier mass is only rough, and the interpolation's noise can make it far too light.", "Coordinates of k are in the reciprocal axes of the conventional cell.", "The remaining notes are on the crystal's structure and ground state.", "The gap in r²SCAN+rVV10 is typically 20 to 30% too narrow, by our tests."], "caution": "Some of these results are doubtful; see the notes after them.", "values": {"electron_mass_mₑ": 12, "electron_masses_by_direction_mₑ": {"along b": 6.7, "along a": 9.6, "normal to the ab plane": "over 50"}, "electron_density_of_states_mass_mₑ": 8.4, "effective_density_of_conduction_states_at_300_K_per_cm3": 6.1e+20, "conduction_bottom_at": "zone-boundary point k = (0.5, 0.5, −0.5)", "distance_to_the_next_conduction_band_eV": 0.0, "hole_mass_mₑ": 7.2, "hole_masses_by_direction_mₑ": {"along b": 2.4, "along a": "over 50", "normal to the ab plane": "over 50"}, "hole_density_of_states_mass_mₑ": 13, "effective_density_of_valence_states_at_300_K_per_cm3": 1.2e+21, "valence_top_at": "zone-boundary point k = (0.5, 0.5, −0.5)", "distance_to_the_next_valence_band_eV": 0.0}, "structure": {"cell": {"a": 11.774, "b": 5.361, "c": 17.832, "beta": 95.59}, "sites": [["Cd", "4e", 0, 0.1881, 0.25], ["H", "8f", 0.04, 0.2074, 0.4875], ["H", "8f", 0.0537, 0.2239, 0.6671], ["H", "8f", 0.1308, 0.5233, 0.5724], ["H", "8f", 0.1769, 0.1098, 0.6958], ["H", "8f", 0.2328, 0.1322, 0.0886], ["H", "8f", 0.2528, 0.1829, 0.8287], ["C", "8f", 0.1312, 0.4751, 0.8322], ["C", "8f", 0.132, 0.227, 0.493], ["C", "8f", 0.1841, 0.4067, 0.5408], ["C", "8f", 0.1971, 0.0696, 0.4521], ["C", "8f", 0.2052, 0.2749, 0.8708], ["O", "8f", 0.0257, 0.4857, 0.8382], ["O", "8f", 0.095, 0.0713, 0.684], ["O", "8f", 0.1379, 0.1021, 0.9067], ["O", "8f", 0.1803, 0.3675, 0.2932]], "relaxed_in": "r²SCAN+rVV10", "starting_structure": "a measured one from the Crystallography Open Database"}, "ground_state": {"method": "r²SCAN+rVV10", "program": "dft", "energy_above_hull_meV_per_atom": 174, "magnetic_order": "none"}, "notes_on_the_results": {"notes": ["Electrons, whose edge lies at the zone-boundary point k = (0.5, 0.5, −0.5): 6.66 mₑ along b, 9.55 along a and 210 normal to the ab plane, with a harmonic mean of 11.6. Their density-of-states mass, with all bands and valleys, is 8.37 mₑ. At the edge's own wavevector, the next band lies 0.10 eV higher. Among the states within 0.1 eV of the edge, that vertical distance falls to zero.", "Holes, whose edge lies at the zone-boundary point k = (0.5, 0.5, −0.5): 2.41 mₑ along b, 820 along a and 9400 normal to the ab plane, with a harmonic mean of 7.20. Their density-of-states mass, with all bands and valleys, is 13.4 mₑ. At the edge's own wavevector, the next band lies 0.01 eV lower. Among the states within 0.1 eV of the edge, that vertical distance falls to zero."], "on_the_method": {"known_error": "We have no test on bands as narrow as its electrons' and holes', whose masses depend strongly on the functional, and whose real carriers often hop as small polarons."}}, "run_times": {"this_property": ["r²SCAN+rVV10 single point with band energies, 5 runs (62 atoms, 15 k-points): from 7 s (bands at 1 k-point) to 91 s (bands at 320 k-points) on 16 vCPUs (AMD EPYC), summing to 3.9 min.", "BoltzTraP2, band interpolation and Boltzmann transport (62 atoms, 6 bands, 145 irreducible k-points): 3 s on 4 vCPUs (AMD EPYC).", "Together these used 62 vCPU-minutes."]}}